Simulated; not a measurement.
{"formula": "URuGa", "space_group": "P-62m", "property": "Raman spectrum", "method": {"name": "harmonic modes at Γ, from force constants by displacements in r²SCAN", "program": "The DFT code, with our own scripts for the modes and their symmetries", "known_error": "In our tests on 8 metals, half of 23 measured Raman lines were met within 2.1%, but three were 13 to 15% off."}, "notes": ["The lines' areas aren't calculated.", "Scattering by magnons is left out.", "The k-points can move a metal's low modes far: in our tests a denser mesh raised one by half in one metal, and made a large imaginary one real in another.", "The vibrations are calculated without spin–orbit coupling, which can shift them with such heavy atoms.", "The remaining notes are on the crystal's structure and ground state.", "A partly filled 5f shell has several states in r²SCAN, and a calculation can end in one that is up to 0.1 eV per atom above the lowest, with another gap and another ranking of the magnetic orders. In our tests, r²SCAN's volumes for metals with moments on uranium ran from 4% too small to 7% too large.", "DFT can miss strong correlation in the 5f bands of uranium, so the real states at the Fermi level may be quite different.", "r²SCAN can give a metal moments that are too large, or that the real one lacks, and can choose the wrong order."], "caution": "Some of these results are doubtful; see the notes after them.", "values": {"lines_allowed_by_symmetry": 10, "strongest_line_cm-1": null, "strongest_line_percent_of_area": null, "strongest_line_efficiency_1e-9_per_cm_per_sr": null, "total_efficiency_1e-9_per_cm_per_sr": null, "lines": [{"frequency_cm-1": 81, "symmetry": "E″", "kinetic_energy_and_motion": "U 99%"}, {"frequency_cm-1": 81, "symmetry": "A1′", "kinetic_energy_and_motion": "U 97%"}, {"frequency_cm-1": 83, "symmetry": "E′", "kinetic_energy_and_motion": "Ru 54%, U 26%, Ga 19%"}, {"frequency_cm-1": 84, "symmetry": "E′", "kinetic_energy_and_motion": "U 70%, Ru 22%"}, {"frequency_cm-1": 98, "symmetry": "E′", "kinetic_energy_and_motion": "Ru 68%, U 29%"}, {"frequency_cm-1": 143, "symmetry": "E′", "kinetic_energy_and_motion": "Ru 89%"}, {"frequency_cm-1": 167, "symmetry": "E′", "kinetic_energy_and_motion": "Ga 77%, Ru 16%"}, {"frequency_cm-1": 180, "symmetry": "E″", "kinetic_energy_and_motion": "Ga 99%"}, {"frequency_cm-1": 192, "symmetry": "E′", "kinetic_energy_and_motion": "Ga 74%, Ru 26%"}, {"frequency_cm-1": 215, "symmetry": "A1′", "kinetic_energy_and_motion": "Ga 97%"}], "optical_modes_by_where_symmetry_allows_them": {"Raman": "2A1′ + 2E″", "infrared": "3A2″", "Raman and infrared": "6E′", "neither Raman nor infrared": "A1″ + 2A2′"}}, "structure": {"cell": {"a": 6.858, "c": 4.047}, "sites": [["U", "3f", 0.4249, 0, 0], ["Ru", "1a", 0, 0, 0], ["Ru", "2d", "1/3", "2/3", 0.5], ["Ga", "3g", 0.7648, 0, 0.5]], "relaxed_in": "r²SCAN", "starting_structure": "a calculated one from the Materials Project"}, "ground_state": {"method": "r²SCAN", "program": "dft", "energy_above_hull_meV_per_atom": 0, "magnetic_order": "ferromagnetic"}, "notes_on_the_results": {"notes": ["In r²SCAN the crystal has no gap, so any laser would be in resonance.", "The lowest frequency is too near zero to tell whether the crystal would distort, since for such a vibration a real one under 20 cm⁻¹ can't be told from an imaginary one.", "A separate calculation of its harmonic spectrum, by frozen waves, found no imaginary mode at its own wavevectors.", "The remaining notes are on the crystal's structure and ground state.", "The ground state's moments on uranium are the spins alone, without the orbital moments that spin–orbit coupling brings. The real moments on uranium, and their order, may be quite different, and in many such metals they vanish."]}, "run_times": {"this_property": ["r²SCAN finite-difference Γ-point phonons with their ground state (9 atoms, 588 k-points, spin-polarised): 19 min on 16 vCPUs (Intel Xeon)."]}}